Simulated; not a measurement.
{"formula": "Ca2SnAs2", "space_group": "P4/mbm", "property": "plasma frequency and Fermi velocity", "method": {"name": "r²SCAN+rVV10", "program": "The DFT code and BoltzTraP2 26.3.1", "known_error": "In our tests on 28 metals, its plasma frequencies missed the measured ones by 13% in the median and were mostly too high, most of all in the magnets Fe and FeSn, at 1.7 and 2.6 times the measured."}, "notes": ["BoltzTraP2 interpolated the bands from 567 irreducible k-points. The sums over the Fermi surface are at 300 K, without spin–orbit coupling. The plasma frequency is Drude's, unscreened. All electrons are taken to have one mean free path λ, which isn't calculated. Correlations that make electrons heavier are left out."], "structure": {"cell": {"a": 7.77, "c": 4.02}, "sites": [["Ca", "4g", 0.1488, 0.6488, 0], ["Sn", "2b", 0, 0, 0.5], ["As", "4h", 0.3403, 0.8403, 0.5]], "relaxed_in": "r²SCAN+rVV10", "starting_structure": "a calculated one from the Alexandria database"}, "values": {"plasma_frequency_eV": 3.12, "rms_fermi_velocity_1e5_m_per_s": 3.65, "resistivity_times_mean_free_path_1e-16_ohm_m2": 22.4, "lowest_plasma_frequency_eV": 2.84, "highest_plasma_frequency_eV": 3.26, "resistivity_times_mean_free_path_along_best_axis_1e-16_ohm_m2": 19.9, "resistivity_times_mean_free_path_along_worst_axis_1e-16_ohm_m2": 29.8}, "ground_state": {"method": "r²SCAN+rVV10", "program": "dft", "energy_above_hull_meV_per_atom": 131, "magnetic_order": "none"}, "notes_on_the_results": {"notes": ["The plasma frequency is 3.26 eV in the ab plane and 2.84 along c, with a root mean square of 3.12. On their own k-mesh, these sums have 0.68 states per eV and atom at the Fermi level.", "The resistivity times λ is 19.9 × 10⁻¹⁶ Ω m² in the ab plane and 29.8 along c, with a harmonic mean of 22.4."]}, "run_times": {"this_property": ["r²SCAN+rVV10 single point with band energies, 7 runs (10 atoms, 180 k-points): from 8 s (bands at 42 k-points) to 42 s (bands at 320 k-points) on 16 vCPUs, summing to 1.7 min.", "BoltzTraP2, band interpolation and Boltzmann transport, 4 runs (10 atoms, 5 bands): from 5 s (42 irreducible k-points) to 6 s (236 irreducible k-points) on 4 vCPUs (AMD EPYC), summing to 21 s.", "Together these used 28 vCPU-minutes."]}}